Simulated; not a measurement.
{"formula": "TlAgTe2", "space_group": "I-4m2", "property": "a calculation that gave no result", "of": "the paramagnet's gap, local moment and mass enhancement, from its frontier d bands alone", "method": {"name": "DMFT on the frontier bands, starting from the crystal as relaxed in r²SCAN+rVV10", "program": "Quantum ESPRESSO 7.5", "settings": {"bands": "r2scan", "kelvin": 600}, "in_general": "Dynamical mean-field theory, by quantum Monte Carlo without magnetic order, on only the r²SCAN d bands at the Fermi level, which must stand apart. U and J come from the constrained RPA, raised by 15% (PBEsol's by 30%) where only some d orbitals count. Only density–density terms are kept. Correlations between atoms, spin–orbit coupling and other bands, which may narrow a gap, are left out. Quantum ESPRESSO gives the bands, our DFT code U and J, w2dynamics the impurity's solution, and TRIQS the lattice sums. Our own scripts choose the bands, run the loop, fit the self-energy, and derive gaps, masses and γ."}, "notes": ["Its times may leave out other runs that it had begun."], "caution": "Some of these results are doubtful; see the notes after them.", "structure": {"cell": {"a": 3.516, "c": 18.803}, "sites": [["Tl", "2a", 0, 0, 0], ["Ag", "2c", 0, 0.5, 0.25], ["Te", "4e", 0, 0, 0.3653]], "relaxed_in": "r²SCAN+rVV10", "starting_structure": "a calculated one from the Materials Project"}, "notes_on_the_results": {"notes": ["In r²SCAN without spin, each d shell that this method considers has few states near the Fermi level on one side of it, so none counts as open."], "on_the_method": {"caveats": ["This structure dates from 1964 and is doubtful: its published cell changes greatly when it is relaxed."]}}, "run_times": {"this_calculation": ["Quantum ESPRESSO, r²SCAN ground state and orbital-projected bands (4 atoms): 2.9 min on 16 vCPUs (Intel Xeon)."]}}